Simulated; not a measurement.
{"reaction": "[TiO(C₂H₄NO₂)(OH)₃(H₂O)]²⁻ + C₂H₅NO₂ ⇌ [TiO(C₂H₄NO₂)₂(OH)₂]²⁻ + 2 H₂O", "what": "Exchange of hydroxide, oxide or water for C₂H₅NO₂, to give Ti(IV) with 2 × glycinate, at a net charge of −2", "ligand": {"name": "glycinate", "as_a_neutral_molecule": "C₂H₅NO₂", "SMILES_without_its_movable_protons,_and_with_its_donors_numbered": "[NH2:1]CC([O-:2])=[O:3]"}, "about": "An equilibrium in water at 25 °C and infinite dilution, of the sort that decides what wet etches, cleans and polishes dissolve and keep in solution. A complex here has one central atom, and is given in its lowest form found, with whatever number of bound waters that has. Ions and ligands are crossed to fill series, so many of these species would really precipitate, polymerise or react further, or form too slowly to be seen, and none of that is considered.", "series": ["Exchange of hydroxide, oxide or water for C₂H₅NO₂, to give M(IV) with 2 × glycinate, at a net charge of −2", "Exchange of hydroxide, oxide or water for L, with a charge of 0, to give Ti(IV) with 2 × L, at a net charge of −2", "Exchange of hydroxide, oxide or water for C₂H₅NO₂, to give Ti(IV) with n × glycinate, at a net charge of −2", "Exchange of hydroxide, oxide or water for C₂H₅NO₂, to give Ti(IV) with 2 × glycinate, at a net charge of q"], "method": {"solvent": "There are two models of the water, both inside a continuum. The fuller one gives each solute 12 explicit outer waters, beyond any that are bound to its centre. The other has no outer waters. The continuum has no hydrogen bonds, and hydrates small or highly charged ions too weakly, so without outer waters a reaction that neutralises charge is often too favourable by many powers of ten.", "structures": "The learned potential OrbMol-v2, with a cheap continuum and corrections from DFT, searched the number of bound waters, the donors, the protons' places, the shape and the conformation. The lowest forms were then relaxed in B3LYP-D4 by PySCF, in C-PCM water with SMD's radii, with def2-SVP on H to F, def2-TZVP on heavier atoms (less the main groups' f functions), and diffuse functions on N, chalcogens and halogens. They were ranked by their free energy in ωB97M-V, the main method, less 8 kJ/mol for each bound water, which is our estimate of its gain from outer waters. The lowest was given outer waters, as were any close second and any likely form with one or two more bound waters, which may last only among outer ones. The lowest of those was then taken, by that method and the potential's vibrations, or by DFT's own where those were in doubt. It's used in every method. The model with no outer waters uses the form from which that cluster was begun, which needn't be its own lowest. Except under its clusters, a species is described below as it is with no outer waters.", "outer_waters": "The learned potential searched about 250 arrangements of the outer waters on that form, and B3LYP-D4 relaxed the whole of the likeliest cluster in which the solute keeps its protons and ligands. Its vibrations are from one-sided differences of DFT's forces, less the potential's estimate of their anharmonic error. A solute X has the chemical potential of X(H₂O)₁₂, less that of (H₂O)₁₂ at a twelfth of the liquid's concentration. One minimum so stands for the liquid's many arrangements. Bound waters may come off as it relaxes, which leaves more than 12 outer ones, and those further ones are subtracted at water's own chemical potential. The solute's conformation isn't searched again among the waters, so it may keep an inner hydrogen bond that they would really open. A free ligand, or an ion with only water's ligands, usually has the mean of two or three independent searches. Any CCSD(T) value with outer waters is ωB97M-V's, plus what CCSD(T) changes in the reaction without them, in which each proton is for this counted as H₃O⁺ less H₂O. There is none if a species has another form among the waters.", "free_energies": "All methods share the terms for nuclear motion: a rigid rotor with B3LYP-D4's unscaled harmonic vibrations, from differences of its forces, with Grimme's free-rotor entropy for modes under about 100 cm⁻¹. Small imaginary wavenumbers, which waters' nearly free turns often give, count as real. The terms include the spin's multiplicity and the symmetry number, which for a complex and its clusters is that of its donors on the nearest ideal polyhedron, halved if it's chiral and its ligand isn't. A linear complex has the whole molecule's, if that is larger. Other forms, conformers and orbital degeneracy aren't counted. Solutes are at 1 mol/L, and water is the pure liquid.", "stand_ins": "So it searched again, with a closed-shell element standing in for the centre, for the forms and outer waters of [TiO(C₂H₄NO₂)(OH)₃(H₂O)]²⁻, and for the forms and outer waters of [TiO(C₂H₄NO₂)₂(OH)₂]²⁻. DFT relaxed both results with the real element, and the second was taken if it was clearly lower or a new form.", "energies": "Final energies are single points by PySCF, in the def2-TZVPD basis with density fitting, in SMD's continuum of water at 25 °C, with SMD18's radii for Br and I and at least 2 Å for each metal. Elements past Kr have def2's scalar-relativistic core potentials, and there is no other relativity, no spin–orbit coupling and no counterpoise correction. The second continuum is C-PCM, with 1.2 times the van der Waals radii (1.32 Å for H, and at least 2.4 Å for metals) and no surface tensions. The values in a vacuum are on the same structures. There most ions with two or more negative charges don't bind their last electrons, which only the basis holds in. CCSD(T) is a composite estimate of its basis limit in a vacuum, with ωB97M-V's solvation energy added: Hartree–Fock in quadruple zeta, MP2's correlation extrapolated from triple and quadruple zeta (both by PySCF), and Psi4's DLPNO-CCSD(T) less its local MP2 in triple zeta, with its normal cut-offs, but for a tight one on pairs and looser ones on triples. The bases are jun-cc-pV(n+d)Z for H, B to F and Al to Cl, cc-pwCVnZ for the d block, and aug-cc-pwCVnZ less its highest diffuse shell for the heavier p block, with core potentials from Cu on. The d block's outer cores and the heavier p block's d shells are correlated, and other cores are frozen. On 14 small reactions of ours, the local approximation was 0.014 eV (0.6% of their mean size) from canonical CCSD(T) on average, and at most 0.04 eV (3%), and bound every complex a little too weakly. The local approximation can err more for a metal's oxo ions than for other species. On seven such reactions it was within 0.04 eV of canonical CCSD(T) for four, and off by 1.0, 2.2 and 2.3 powers of ten for the rest, the last being for HMnO₄'s pKa with no outer waters, which it puts at −2.0 against the canonical −4.3 (about 50% off).", "water": "With outer waters, a water molecule's chemical potential is the step from (H₂O)₁₂ to (H₂O)₁₃, by the means of about 16 searches of each. Without them, it's that of one molecule in the continuum, at 55.34 mol/L.", "properties": "Charges, spins and Wiberg's bond orders are of ωB97M-V's orbitals in SMD, in intrinsic atomic orbitals that are built on the free atoms' Hartree–Fock orbitals. The frontier levels are that calculation's too, where the lowest empty one is often a diffuse state, and the dipole is about the centre of mass.", "tests": "Of 464 species that were searched again with twice the starts, 13 came out over 14 kJ/mol lower with outer waters, which is 2.5 powers of ten in a constant, and 13 as much higher. The largest fall was 25 kJ/mol. Of 925 searches of outer waters on ions that had several, 1 ended over 25 kJ/mol above their middle one, or the lower of two. Such a stray is left out, but wouldn't be noticed in a complex with a ligand, which nearly always has only one. In 189 reactions with no outer waters, ωB97M-V/def2-QZVPPD was 2.9 kJ/mol from the main method on average (4.2% of their free energies' mean size). In 189 reactions with no outer waters, ωB97M-V by Psi4 was 0.9 kJ/mol from the main method on average (1.3% of their free energies' mean size).", "runs": "The runs below include those on rival forms, whose warnings needn't apply to the forms that are used."}, "results": [{"model": "with 12 outer waters", "equation": "[TiO(C₂H₄NO₂)(OH)₃(H₂O)]²⁻ + C₂H₅NO₂ ⇌ [TiO(C₂H₄NO₂)₂(OH)₂]²⁻ + 2 H₂O", "known_error": "We found too few measured constants of this sort to check it. As a rough guide, this is the check of our binding constants. Against 553 binding constants that were measured, or follow from measured constants, ωB97M-V's values with 12 outer waters were 2.5 powers of ten off on average (50% of their mean size), with a mean error of +1.8.", "scatter": "Independent searches of one solute's outer waters scatter by about 6 kJ/mol, which here is a standard deviation of about 1.5 in the value.", "log₁₀ K of exchange": {"ωB97M-V": 5.4, "PBE0-D3(BJ)": 6.1, "r²SCAN-D4": 4.5, "CCSD(T)": 6.4}, "agreement": "The 4 methods agree in sign, and span 1.9, or 35% of ωB97M-V's value. They share the structures and the model of the water, whose errors aren't in that spread."}, {"model": "with no outer waters", "equation": "[TiO(C₂H₄NO₂)(OH)₃(H₂O)]²⁻ + C₂H₅NO₂ ⇌ [TiO(C₂H₄NO₂)₂(OH)₂]²⁻ + 2 H₂O", "known_error": "We found too few measured constants of this sort to check it. As a rough guide, this is the check of our binding constants. Against 553 binding constants that were measured, or follow from measured constants, ωB97M-V's values with no outer waters were 9.3 powers of ten off on average (185% of their mean size), with a mean error of +9.3.", "log₁₀ K of exchange": {"ωB97M-V": 8.6, "PBE0-D3(BJ)": 8.2, "r²SCAN-D4": 6.8, "LC-ωPBE-D3(BJ)": 9.0, "CCSD(T)": 9.6}, "agreement": "The 5 methods agree in sign, and span 2.8, or 33% of ωB97M-V's value. They share the structures and the model of the water, whose errors aren't in that spread.", "in_another_continuum": {"ωB97M-V in C-PCM": 12.2}}], "free_energy's_parts_kJ_per_mol": {"ωB97M-V energy in a vacuum": -207.6, "ωB97M-V SMD solvation": 172.3, "B3LYP-D4 nuclear motion, with spin and symmetry": -13.8, "total with no outer waters": -49.1, "ωB97M-V change to the model with outer waters": 18.1, "total with 12 outer waters": -31.1}, "species": [{"species": "[TiO(C₂H₄NO₂)(OH)₃(H₂O)]²⁻", "spin": "singlet", "coordination_number": 6, "shape": "distorted octahedral", "opposite_each_other": ["H₂O and O", "OH and OH", "OH and amine N of C₂H₄NO₂"], "bonds_to_the_centre": [{"donor": "amine N of C₂H₄NO₂", "B3LYP-D4_lengths_Å": [2.308], "ωB97M-V_bond_orders": [0.29]}, {"donor": "O", "B3LYP-D4_lengths_Å": [1.684], "ωB97M-V_bond_orders": [1.73]}, {"donor": "OH", "B3LYP-D4_lengths_Å": [1.959, 1.96, 1.968], "ωB97M-V_bond_orders": [0.64, 0.66, 0.63]}, {"donor": "H₂O", "B3LYP-D4_lengths_Å": [2.667], "ωB97M-V_bond_orders": [0.1]}], "ωB97M-V_charges_e": {"Ti": 1.35, "C₂H₄NO₂": -0.74, "OH, on average": -0.58, "O": -0.84, "H₂O": -0.02}, "most_positive_proton": {"on": "O", "ωB97M-V_charge_e": 0.404, "B3LYP-D4_bond_length_Å": 0.968}, "ωB97M-V_levels_eV": {"highest filled": -9.709, "lowest empty": 0.899}, "ωB97M-V_dipole_D": 4.55, "ωB97M-V_SMD_solvation_energy_kJ_per_mol": -867.1, "CCSD_T1_diagnostic": 0.0219, "B3LYP-D4_zero_point_energy_kJ_per_mol": 353.3, "symmetry_number": 1, "searched": {"relaxations by the learned potential": 880, "constitutions ranked by DFT": 86, "forms that DFT began to relax": 34}, "other_forms": [{"form": "[TiO(C₂H₄NO₂)(OH)₃]²⁻", "spin": "singlet", "shape": "octahedral", "donors": {"amine N of C₂H₄NO₂": 1, "carboxyl O of C₂H₄NO₂": 1, "OH": 3, "O": 1}, "free_energy_above_it_with_no_outer_waters_kJ_per_mol": {"ωB97M-V": -19.5, "PBE0-D3(BJ)": -18.5, "r²SCAN-D4": -15.5, "LC-ωPBE-D3(BJ)": -22.0}}, {"form": "[TiO(C₂H₄NO₂)(OH)₃]²⁻", "spin": "singlet", "shape": "trigonal bipyramidal", "donors": {"amine N of C₂H₄NO₂": 1, "OH": 3, "O": 1}, "free_energy_above_it_with_no_outer_waters_kJ_per_mol": {"ωB97M-V": -10.5, "PBE0-D3(BJ)": -15.4, "r²SCAN-D4": -8.6, "LC-ωPBE-D3(BJ)": -14.2}}], "forms_compared_with_outer_waters": {"about": "Each is from its own search, and as DFT left it. Their free energies are by ωB97M-V and the learned potential's vibrations, and are unsure by about 10 kJ/mol. ", "forms": [{"form": "[TiO(C₂H₄NO₂)(OH)₃(H₂O)]²⁻", "spin": "singlet", "shape": "octahedral", "donors": {"amine N of C₂H₄NO₂": 1, "OH": 3, "O": 1, "H₂O": 1}, "free_energy_kJ_per_mol": 0}, {"form": "[TiO(C₂H₄NO₂)(OH)₃]²⁻", "spin": "singlet", "shape": "octahedral", "donors": {"amine N of C₂H₄NO₂": 1, "carboxyl O of C₂H₄NO₂": 1, "OH": 3, "O": 1}, "free_energy_kJ_per_mol": 4}, {"form": "[TiO(C₂H₄NO₂)(OH)₃]²⁻", "spin": "singlet", "shape": "trigonal bipyramidal", "donors": {"amine N of C₂H₄NO₂": 1, "OH": 3, "O": 1}, "free_energy_kJ_per_mol": 22}]}, "its_clusters_with_outer_waters": [{"hydrogen_bonds_given_to_the_outer_waters": 2, "hydrogen_bonds_taken_from_them": 12, "ωB97M-V_charge_on_them_e": -0.83, "B3LYP-D4_bonds_to_the_centre_Å": {"amine N of C₂H₄NO₂": [2.277], "O": [1.684], "OH": [1.93, 1.982, 1.999], "H₂O": [2.624]}, "ωB97M-V_chemical_potential_less_that_with_no_outer_waters_kJ_per_mol": -50.6}]}, {"species": "C₂H₅NO₂", "spin": "singlet", "the_ligands'_movable_protons_are_on": {"amine N": 1}, "most_positive_proton": {"on": "N", "ωB97M-V_charge_e": 0.39, "B3LYP-D4_bond_length_Å": 1.029}, "ωB97M-V_most_negative_donor's_charge_e": -0.76, "ωB97M-V_levels_eV": {"highest filled": -9.966, "lowest empty": 1.012}, "ωB97M-V_dipole_D": 15.44, "ωB97M-V_SMD_solvation_energy_kJ_per_mol": -195.6, "CCSD_T1_diagnostic": 0.016, "B3LYP-D4_zero_point_energy_kJ_per_mol": 213.5, "symmetry_number": 1, "searched": {"relaxations by the learned potential": 264, "constitutions ranked by DFT": 4, "forms that DFT began to relax": 11}, "its_clusters_with_outer_waters": [{"hydrogen_bonds_given_to_the_outer_waters": 3, "hydrogen_bonds_taken_from_them": 3, "ωB97M-V_charge_on_them_e": -0.06, "ωB97M-V_chemical_potential_less_that_with_no_outer_waters_kJ_per_mol": -8.4}, {"hydrogen_bonds_given_to_the_outer_waters": 2, "hydrogen_bonds_taken_from_them": 3, "ωB97M-V_charge_on_them_e": -0.11, "ωB97M-V_chemical_potential_less_that_with_no_outer_waters_kJ_per_mol": -5.4}, {"hydrogen_bonds_given_to_the_outer_waters": 3, "hydrogen_bonds_taken_from_them": 5, "ωB97M-V_charge_on_them_e": -0.12, "ωB97M-V_chemical_potential_less_that_with_no_outer_waters_kJ_per_mol": -6.4}]}, {"species": "[TiO(C₂H₄NO₂)₂(OH)₂]²⁻", "spin": "singlet", "coordination_number": 6, "shape": "distorted octahedral", "opposite_each_other": ["O and amine N of C₂H₄NO₂", "OH and amine N of C₂H₄NO₂", "OH and carboxyl O of C₂H₄NO₂"], "bonds_to_the_centre": [{"donor": "carboxyl O of C₂H₄NO₂", "B3LYP-D4_lengths_Å": [2.152], "ωB97M-V_bond_orders": [0.34]}, {"donor": "amine N of C₂H₄NO₂", "B3LYP-D4_lengths_Å": [2.285, 2.659], "ωB97M-V_bond_orders": [0.31, 0.13]}, {"donor": "O", "B3LYP-D4_lengths_Å": [1.675], "ωB97M-V_bond_orders": [1.8]}, {"donor": "OH", "B3LYP-D4_lengths_Å": [1.923, 1.928], "ωB97M-V_bond_orders": [0.73, 0.72]}], "ωB97M-V_charges_e": {"Ti": 1.34, "C₂H₄NO₂, on average": -0.74, "O": -0.8, "OH, on average": -0.53}, "most_positive_proton": {"on": "O", "ωB97M-V_charge_e": 0.385, "B3LYP-D4_bond_length_Å": 0.968}, "ωB97M-V_levels_eV": {"highest filled": -9.424, "lowest empty": 0.823}, "ωB97M-V_dipole_D": 9.92, "ωB97M-V_SMD_solvation_energy_kJ_per_mol": -828.9, "CCSD_T1_diagnostic": 0.0216, "B3LYP-D4_zero_point_energy_kJ_per_mol": 440.0, "symmetry_number": 0.5, "searched": {"relaxations by the learned potential": 528, "constitutions ranked by DFT": 58, "forms that DFT began to relax": 18}, "other_forms": [{"form": "[TiO(C₂H₄NO₂)₂(OH)₂]²⁻", "spin": "singlet", "shape": "octahedral", "donors": {"amine N of C₂H₄NO₂": 1, "carboxyl O of C₂H₄NO₂": 2, "OH": 2, "O": 1}, "free_energy_above_it_with_no_outer_waters_kJ_per_mol": {"ωB97M-V": -3.4, "PBE0-D3(BJ)": -2.4, "r²SCAN-D4": -5.6, "LC-ωPBE-D3(BJ)": -1.5}}], "B3LYP-D4_harmonic_wavenumbers_cm⁻¹": "21 51 58 98 101 114 131 141 167 171 199 222 232 238 244 246 269 286 289 354 407 417 509 515 518 548 589 590 624 630 647 683 720 893 898 917 919 961 1047 1071 1088 1098 1169 1172 1281 1319 1357 1361 1402 1423 1435 1461 1556 1576 1611 1629 2994 3058 3101 3113 3376 3492 3547 3570 3820 3823", "B3LYP-D4_atoms_Å": "Ti 0.000 0.000 0.000; N 0.503 2.509 0.723; C 1.855 3.034 0.904; C 2.546 3.402 -0.414; O 1.834 3.521 -1.451; O 3.792 3.599 -0.363; H -0.027 3.130 0.110; H 0.014 2.503 1.619; H 1.875 3.955 1.519; H 2.475 2.292 1.428; N 0.794 0.817 -1.981; C 2.114 0.263 -2.296; C 2.872 -0.032 -1.004; O 4.102 -0.214 -1.029; O 2.149 -0.096 0.053; H 0.879 1.835 -1.861; H 0.133 0.648 -2.741; H 2.718 0.923 -2.937; H 1.995 -0.697 -2.824; O -0.285 -1.558 -0.545; O -0.024 -0.158 1.921; O -1.666 0.887 -0.366; H -0.123 -1.052 2.279; H -2.336 0.365 -0.830", "forms_compared_with_outer_waters": {"about": "Each is from its own search, and as DFT left it. Their free energies are by ωB97M-V and the learned potential's vibrations, and are unsure by about 10 kJ/mol. ", "forms": [{"form": "[TiO(C₂H₄NO₂)₂(OH)₂]²⁻", "spin": "singlet", "shape": "octahedral", "donors": {"amine N of C₂H₄NO₂": 2, "carboxyl O of C₂H₄NO₂": 1, "O": 1, "OH": 2}, "free_energy_kJ_per_mol": 0}, {"form": "[TiO(C₂H₄NO₂)₂(OH)₂]²⁻", "spin": "singlet", "shape": "octahedral", "donors": {"amine N of C₂H₄NO₂": 1, "carboxyl O of C₂H₄NO₂": 2, "OH": 2, "O": 1}, "free_energy_kJ_per_mol": 6}]}, "its_clusters_with_outer_waters": [{"hydrogen_bonds_given_to_the_outer_waters": 1, "hydrogen_bonds_taken_from_them": 11, "ωB97M-V_charge_on_them_e": -0.7, "B3LYP-D4_bonds_to_the_centre_Å": {"carboxyl O of C₂H₄NO₂": [2.096], "amine N of C₂H₄NO₂": [2.259, 2.419], "O": [1.699], "OH": [1.918, 1.949]}, "ωB97M-V_chemical_potential_less_that_with_no_outer_waters_kJ_per_mol": -57.4}], "the_first_cluster's_B3LYP-D4_atoms_Å": "Ti 0.000 0.000 0.000; N -0.019 2.396 0.336; C 1.180 3.111 0.784; C 2.135 3.438 -0.360; O 1.659 3.507 -1.528; O 3.344 3.658 -0.069; H -0.395 2.862 -0.492; H -0.742 2.483 1.052; H 0.931 4.080 1.254; H 1.714 2.515 1.536; N 0.777 0.587 -2.038; C 2.170 0.157 -2.198; C 2.857 0.158 -0.841; O 4.102 0.115 -0.759; O 2.080 0.193 0.173; H 0.729 1.606 -2.117; H 0.187 0.202 -2.776; H 2.735 0.783 -2.904; H 2.196 -0.877 -2.574; O -0.037 -1.661 -0.357; O -0.155 -0.006 1.912; O -1.800 0.470 -0.584; H -0.171 -0.903 2.288; H -2.304 -0.308 -0.866; O 0.828 -0.093 -5.440; H -0.074 -0.243 -5.048; H 0.754 -0.381 -6.362; O -1.997 1.589 3.163; H -2.564 1.833 2.399; H -1.313 0.999 2.759; O -0.397 3.740 -3.384; H 0.220 3.733 -2.622; H 0.138 3.349 -4.118; O -3.451 2.096 0.786; H -2.846 1.514 0.251; H -3.308 2.989 0.439; O -2.315 1.834 -2.894; H -2.095 1.431 -2.019; H -1.624 2.525 -3.046; O 1.245 2.644 -5.324; H 1.135 1.664 -5.351; H 2.071 2.815 -4.815; O -1.606 -0.428 -4.308; H -1.883 0.395 -3.834; H -1.597 -1.139 -3.623; O -0.161 -3.101 1.957; H -1.085 -3.366 2.076; H -0.138 -2.664 1.069; O 5.180 2.505 -1.851; H 4.597 3.020 -1.245; H 4.945 1.582 -1.628; O -1.491 -2.480 -2.459; H -0.961 -2.201 -1.662; H -2.358 -2.734 -2.109; O 4.686 1.785 1.511; H 4.582 1.065 0.857; H 4.195 2.522 1.086; O 3.294 3.505 -3.694; H 4.077 3.061 -3.306; H 2.698 3.586 -2.906"}], "run_times": ["a search by a learned potential (OrbMol-v2, with a cheap continuum), with single points by B3LYP-D4 in C-PCM water in PySCF, 5 runs (3 to 23 atoms): 18 to 317 s each on 8 vCPUs (AMD EPYC, Intel Xeon).", "relaxation of the likeliest forms by B3LYP-D4 in C-PCM water, in PySCF, 5 runs (20 to 23 atoms): 285 to 742 s each on 8 vCPUs (AMD EPYC).", "a search by a learned potential (OrbMol-v2, with a cheap continuum), with single points and forces by B3LYP-D4 in C-PCM water in PySCF (23 atoms): 928 s on 8 vCPUs (Intel Xeon).", "a search by a learned potential (OrbMol-v2, with a cheap continuum and a closed-shell stand-in for the centre), with single points by B3LYP-D4 in C-PCM water in PySCF (20 atoms): 307 s on 8 vCPUs (AMD EPYC).", "a search by a learned potential (OrbMol-v2, with a cheap continuum and a closed-shell stand-in for the centre), with single points and forces by B3LYP-D4 in C-PCM water in PySCF (23 atoms): 929 s on 8 vCPUs (AMD EPYC).", "relaxation of the likeliest forms by B3LYP-D4 in C-PCM water, in PySCF, 3 runs (3 to 10 atoms): 17 to 198 s each on 4 vCPUs (AMD EPYC).", "vibrations by B3LYP-D4 in C-PCM water, in PySCF, 2 runs (3 to 10 atoms): 5 to 87 s each on 4 vCPUs (AMD EPYC).", "def2-TZVPD single points in PySCF, in four functionals in SMD water, and in ωB97M-V also in C-PCM and a vacuum, 9 runs (3 to 20 atoms): 11 to 1,057 s each on 4 vCPUs (AMD EPYC, Intel Xeon).", "vibrations by B3LYP-D4 in C-PCM water, in PySCF, 5 runs (17 to 24 atoms): 264 to 793 s each on 16 vCPUs (AMD EPYC).", "a search for forms with more bound waters by a learned potential (OrbMol-v2, with a cheap continuum), with single points by B3LYP-D4 in C-PCM water in PySCF, 2 runs (20 to 27 atoms): 58 to 107 s each on 8 vCPUs (AMD EPYC).", "a search of outer waters by a learned potential (OrbMol-v2, with a cheap continuum), 8 runs (46 to 60 atoms): 576 to 1,387 s each on 32 vCPUs (AMD EPYC, Intel Xeon).", "relaxation with outer waters by B3LYP-D4 in C-PCM water, in PySCF, 9 runs (46 to 56 atoms): 357 to 1,858 s each on 16 vCPUs (AMD EPYC, Intel Xeon).", "a search of outer waters by a learned potential (OrbMol-v2, with a cheap continuum), with a closed-shell stand-in for the centre, 5 runs (53 to 60 atoms): 1,127 to 1,913 s each on 32 vCPUs (AMD EPYC, Intel Xeon).", "def2-TZVPD single points in PySCF, in three functionals in SMD water, 5 runs (53 to 60 atoms): 822 to 1,151 s each on 32 vCPUs (AMD EPYC, Intel Xeon).", "vibrations with outer waters by B3LYP-D4 in C-PCM water, in PySCF, 9 runs (46 to 60 atoms): 1,447 to 4,301 s each on 32 vCPUs (AMD EPYC, Intel Xeon).", "def2-TZVPD single points in PySCF, in three functionals in SMD water, 3 runs (46 atoms): 569 to 579 s each on 16 vCPUs (AMD EPYC).", "a search by a learned potential (OrbMol-v2, with a cheap continuum), with single points and forces by B3LYP-D4 in C-PCM water in PySCF (30 atoms): 1,241 s on 16 vCPUs (AMD EPYC).", "relaxation of the likeliest forms by B3LYP-D4 in C-PCM water, in PySCF, 2 runs (27 to 30 atoms): 871 to 1,052 s each on 16 vCPUs (AMD EPYC).", "a search by a learned potential (OrbMol-v2, with a cheap continuum and a closed-shell stand-in for the centre), with single points and forces by B3LYP-D4 in C-PCM water in PySCF (30 atoms): 1,813 s on 16 vCPUs (AMD EPYC).", "def2-TZVPD single points in PySCF, in four functionals in SMD water, and in ωB97M-V also in C-PCM and a vacuum, 8 runs (24 to 27 atoms): 652 to 1,229 s each on 8 vCPUs (AMD EPYC, Intel Xeon).", "relaxation with outer waters by B3LYP-D4 in C-PCM water, in PySCF, 4 runs (60 atoms): 1,200 to 2,474 s each on 32 vCPUs (AMD EPYC)."]}